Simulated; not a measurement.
{"material": "amorphous SiO₂/largely crystalline HfO₂ with an oxide layer of 50% Nd and 50% W", "family": "dipole layers between amorphous silica and largely crystalline hafnia", "design": {"dopant": "W", "codopant": "Nd", "share": 50}, "added_cations_1e14_per_cm2": {"Nd": 3.63, "W": 3.63}, "method": "Learned potentials made this structure. NEP89 quenched the two films, and PET-MAD relaxed them, and then, with every mass set to 25 u, melted the middle of the stack at 5000 K, held it at 3200 K for 4.5 ps, cooled it to 1400 K in 9 ps and then to 100 K, and relaxed it. r²SCAN in our DFT code at 500 eV (PAW, Γ point, dipole correction) then relaxed it for up to 12 steps, towards 0.12 eV/Å. Atoms tagged 0 stayed where the potentials put them, and those tagged 2 moved as one body. The undoped stacks' and crystalline oxides' values were calculated beforehand in our DFT code, with the same PAW files. A threshold shift is the vacuum step of a blank, which is the same stack with a layer of HfO₂, less this stack's. The learned potential is poor for open 4f shells, so it melted La in place of Nd, and only the DFT relaxation tells the two apart. There Nd is trivalent, with its 4f electrons held in the core, so their levels are left out of the gap.", "check_against_measurements": "This method missed its check: for six elements, differences between mean shifts were 0.32 V off, where 0.25 was allowed and predicting no change gives 0.44. That supports a large change's direction, and not its size. The other quantities are unchecked. No measured shift was compared for Nd. No measured shift was compared for W.", "limits": "There is no silicon channel, gate metal or fixed charge, and the layer was put at the interface by hand. The potentials have no explicit long-range electrostatics. PET-MAD's energies favour large dipoles more than r²SCAN's do, so it probably exaggerates differences between layers. The slab's free faces can set its gap. The melt's height is fixed by an assumed volume for each oxide, which the added thickness mostly repeats.", "note": "This is one small glass. Its step scatters from glass to glass by 0.6 to 1.2 V, depending on the layer, so only the mean of many is a prediction. A state's shares are as our DFT code divides it among the atoms, and another division would give other shares.", "caution": "Some of these results are doubtful; see the notes after them.", "zero_of_the_shifts": "The blank only adds HfO₂ to HfO₂, which should shift nothing, yet its vacuum step lies 0.26 ± 0.05 V from that of the stack with no layer, for an unknown cause. So the zero of these shifts is unsure by about that much, and those from the blank were mostly more negative than the measured ones.", "threshold_shift_of_all_cells_V": {"mean": -0.322, "standard_error": 0.081, "cells": 128, "mean_from_the_stack_with_no_layer": -0.058}, "r2SCAN": {"vacuum_step_hafnia_less_silica_eV": 0.939, "slab_gap_eV": 2.548, "highest_filled_state_shares": {"O": 0.95, "Si": 0.0, "Hf": 0.05, "W": 0.0, "Nd": 0.0}, "lowest_empty_state_shares": {"O": 0.38, "Si": 0.0, "Hf": 0.04, "W": 0.57, "Nd": 0.01}, "threshold_shift_V": -2.206, "largest_force_left_eV_per_angstrom": 0.745, "dopants": {"Nd": {"effective_coordination_number": 4.59, "oxygen_bond_angstrom": 2.319, "share_of_its_oxygens_on_Si": 0.3, "share_of_its_oxygens_on_Hf": 0.65}, "W": {"effective_coordination_number": 4.79, "oxygen_bond_angstrom": 1.85, "share_of_its_oxygens_on_Si": 0.06, "share_of_its_oxygens_on_Hf": 0.61}}, "Si_O_Si_bridges": 42, "oxygens_on_one_Si": 13, "O_O_bonds": 0}, "structure_from_the_learned_potentials": {"cell_angstrom": [10.5, 10.5, 30.0], "elements": "O O Si O O O O O O Si Si O Si Si Si O O O Si O O O Si O O O Si Si O O Si O O O Si O Si O O Si O O O O O Si O Si O Si Si O O Si Si Si O O O O O Si O O O O Si Si O O O O Hf O O Hf Hf O O Hf O O O Hf O O O O O O O O O Hf O O O Hf Hf O O Hf O Hf O O Hf O Hf O Hf O O O Hf O Hf Hf O O O O O Hf Hf O Hf Hf Hf Hf O O O O O O Hf O O O O Hf O O O O O O O O W O O O Nd O O O Nd W W O O O O W Nd O Nd O", "tags": "01111011100000101111101111100001011011100010001001100011011011101101010121122121111122211211222211222111122221212111122222112112111111221122222211111111111111111111111111", "positions_angstrom": [[4.499, 5.243, 8.018], [2.5, 3.093, 9.209], [5.758, 3.421, 11.554], [8.762, 7.9, 10.114], [7.006, 7.21, 16.416], [5.368, 9.921, 7.848], [6.096, 4.924, 12.054], [10.239, 0.832, 11.984], [1.503, 5.142, 14.734], [0.792, 3.009, 8.668], [7.914, 2.068, 6.394], [8.447, 5.785, 8.527], [2.76, 0.124, 5.654], [0.438, 2.083, 5.883], [9.084, 6.266, 9.971], [2.792, 8.955, 5.24], [1.867, 6.35, 12.301], [9.426, 8.783, 12.44], [2.484, 5.24, 13.439], [8.438, 5.564, 11.293], [1.585, 9.596, 11.911], [0.823, 3.657, 5.499], [1.813, 9.382, 10.277], [5.971, 0.916, 9.845], [7.362, 10.066, 11.553], [8.644, 0.862, 9.897], [9.183, 3.7, 19.922], [3.788, 9.513, 8.041], [1.086, 4.467, 7.949], [6.609, 2.054, 5.389], [2.963, 7.455, 6.071], [1.534, 7.838, 10.058], [4.731, 3.863, 5.764], [7.16, 2.525, 11.331], [3.658, 4.361, 9.256], [4.02, 1.155, 5.235], [1.614, 6.334, 10.69], [9.24, 4.318, 16.409], [4.315, 10.077, 12.472], [8.201, 5.135, 7.07], [9.337, 1.757, 5.641], [6.716, 5.608, 6.501], [0.697, 10.466, 9.701], [8.079, 3.522, 7.098], [2.84, 0.066, 7.273], [6.01, 0.874, 8.263], [4.826, 3.667, 10.19], [5.057, 2.26, 5.921], [9.622, 5.495, 6.3], [10.152, 1.03, 10.359], [7.286, 1.006, 10.781], [3.342, 8.028, 7.548], [1.396, 0.926, 5.193], [5.08, 5.308, 6.488], [1.704, 10.342, 14.95], [7.272, 5.98, 12.352], [7.493, 1.018, 7.584], [2.161, 2.319, 20.288], [4.944, 2.545, 12.591], [1.676, 6.366, 6.088], [2.849, 5.563, 9.989], [8.097, 8.614, 11.442], [0.141, 5.824, 10.158], [4.261, 6.503, 5.69], [3.264, 9.72, 9.619], [10.177, 2.417, 19.179], [0.707, 5.04, 6.437], [0.128, 9.875, 12.622], [0.707, 1.94, 7.465], [0.013, 2.58, 9.985], [5.08, 1.998, 7.534], [7.002, 7.565, 11.972], [9.064, 4.768, 23.268], [5.588, 10.423, 21.148], [7.249, 8.169, 19.162], [3.813, 2.181, 24.373], [7.313, 2.182, 24.375], [7.839, 2.945, 14.459], [5.562, 6.13, 24.748], [0.662, 5.21, 16.491], [4.325, 7.93, 18.921], [7.754, 0.388, 18.947], [0.106, 7.068, 16.225], [0.198, 1.449, 17.557], [0.309, 8.904, 22.992], [9.065, 3.326, 24.797], [3.812, 8.903, 22.989], [10.434, 7.678, 18.95], [8.937, 2.459, 21.089], [3.816, 6.182, 22.79], [4.058, 3.245, 18.287], [3.977, 5.641, 14.024], [7.307, 8.902, 22.99], [9.057, 10.016, 23.275], [7.31, 6.184, 22.79], [9.058, 0.882, 24.747], [3.934, 5.217, 19.594], [0.206, 6.395, 20.581], [5.56, 10.02, 23.278], [7.317, 3.653, 22.981], [2.062, 3.323, 24.791], [9.069, 9.089, 19.455], [5.532, 2.273, 20.325], [2.252, 4.119, 19.182], [4.6, 6.883, 16.665], [0.313, 6.184, 22.788], [5.565, 4.77, 23.266], [5.561, 0.885, 24.754], [0.309, 7.427, 24.378], [9.0, 7.596, 20.962], [3.811, 7.428, 24.378], [1.912, 5.085, 21.078], [9.057, 8.572, 24.802], [5.529, 7.552, 21.233], [5.663, 4.042, 19.342], [10.475, 4.741, 19.282], [7.163, 6.63, 20.762], [0.311, 2.18, 24.372], [2.06, 6.128, 24.744], [3.815, 3.652, 22.979], [2.061, 0.881, 24.745], [0.309, 0.933, 22.788], [1.482, 2.978, 17.276], [7.229, 1.208, 20.712], [7.307, 7.427, 24.379], [8.946, 5.009, 21.065], [0.404, 1.152, 20.719], [2.06, 10.015, 23.273], [5.607, 6.111, 15.108], [3.758, 6.757, 20.796], [5.005, 0.293, 15.103], [6.329, 5.998, 18.792], [2.067, 10.404, 21.18], [2.002, 7.601, 20.409], [3.818, 0.933, 22.79], [2.06, 8.571, 24.8], [3.796, 0.877, 20.544], [9.117, 10.33, 21.113], [7.308, 0.933, 22.791], [0.313, 3.653, 22.977], [5.558, 8.574, 24.807], [2.064, 4.767, 23.266], [9.061, 6.13, 24.746], [5.563, 3.328, 24.793], [5.922, 4.898, 21.138], [1.958, 5.734, 17.869], [7.65, 10.131, 15.251], [2.421, 3.857, 12.623], [1.464, 0.079, 16.523], [8.901, 9.437, 17.296], [5.836, 7.585, 17.938], [6.343, 4.434, 16.168], [5.471, 8.078, 14.234], [7.751, 3.627, 19.052], [3.8, 1.588, 16.873], [7.461, 6.062, 13.955], [6.025, 9.503, 17.351], [0.299, 9.884, 14.228], [1.947, 8.329, 18.161], [7.44, 0.101, 16.946], [7.776, 3.263, 16.118], [2.734, 9.033, 14.838], [3.57, 0.278, 18.672], [6.543, 1.82, 16.858], [0.317, 10.454, 19.014], [4.408, 9.494, 14.108], [8.841, 7.971, 15.271], [2.42, 1.068, 14.244], [2.969, 1.863, 12.035], [8.954, 1.638, 16.642]]}, "structure_after_r2SCAN": {"cell_angstrom": [10.5, 10.5, 30.0], "elements": "O O Si O O O O O O Si Si O Si Si Si O O O Si O O O Si O O O Si Si O O Si O O O Si O Si O O Si O O O O O Si O Si O Si Si O O Si Si Si O O O O O Si O O O O Si Si O O O O Hf O O Hf Hf O O Hf O O O Hf O O O O O O O O O Hf O O O Hf Hf O O Hf O Hf O O Hf O Hf O Hf O O O Hf O Hf Hf O O O O O Hf Hf O Hf Hf Hf Hf O O O O O O Hf O O O O Hf O O O O O O O O W O O O Nd O O O Nd W W O O O O W Nd O Nd O", "tags": "01111011100000101111101111100001011011100010001001100011011011101101010121122121111122211211222211222111122221212111122222112112111111221122222211111111111111111111111111", "positions_angstrom": [[4.499, 5.243, 8.018], [2.479, 3.092, 9.232], [5.718, 3.474, 11.579], [8.745, 7.963, 10.034], [6.866, 7.51, 16.242], [5.368, 9.921, 7.848], [6.064, 4.99, 11.996], [10.17, 0.826, 11.917], [1.398, 5.317, 14.576], [0.792, 3.009, 8.668], [7.914, 2.068, 6.394], [8.447, 5.785, 8.527], [2.76, 0.124, 5.654], [0.438, 2.083, 5.883], [9.068, 6.321, 9.955], [2.792, 8.955, 5.24], [1.837, 6.531, 12.18], [9.328, 8.784, 12.394], [2.411, 5.417, 13.329], [8.42, 5.663, 11.286], [1.475, 9.54, 11.835], [0.823, 3.657, 5.499], [1.767, 9.4, 10.215], [5.965, 0.947, 9.832], [7.351, 10.118, 11.517], [8.604, 0.935, 9.856], [9.058, 4.085, 19.66], [3.788, 9.513, 8.041], [1.086, 4.467, 7.949], [6.609, 2.054, 5.389], [2.963, 7.455, 6.071], [1.481, 7.879, 9.876], [4.731, 3.863, 5.764], [7.112, 2.573, 11.331], [3.64, 4.38, 9.263], [4.02, 1.155, 5.235], [1.584, 6.408, 10.593], [9.096, 4.568, 16.228], [4.164, 10.315, 12.312], [8.201, 5.135, 7.07], [9.337, 1.757, 5.641], [6.716, 5.608, 6.501], [0.682, 10.524, 9.64], [8.079, 3.522, 7.098], [2.84, 0.066, 7.273], [6.01, 0.874, 8.263], [4.79, 3.682, 10.192], [5.057, 2.26, 5.921], [9.622, 5.495, 6.3], [10.115, 1.057, 10.312], [7.266, 1.068, 10.781], [3.342, 8.028, 7.548], [1.396, 0.926, 5.193], [5.08, 5.308, 6.488], [1.57, 10.479, 14.821], [7.201, 6.081, 12.285], [7.493, 1.018, 7.584], [2.005, 2.685, 20.086], [4.879, 2.632, 12.612], [1.676, 6.366, 6.088], [2.812, 5.608, 9.909], [8.028, 8.647, 11.354], [0.115, 5.861, 10.104], [4.261, 6.503, 5.69], [3.241, 9.728, 9.599], [10.012, 2.781, 18.859], [0.707, 5.04, 6.437], [0.045, 9.87, 12.56], [0.707, 1.94, 7.465], [-0.019, 2.613, 9.971], [5.08, 1.998, 7.534], [6.88, 7.615, 11.769], [8.946, 5.138, 23.012], [5.478, 10.824, 20.882], [7.147, 8.52, 18.921], [3.695, 2.552, 24.117], [7.195, 2.552, 24.119], [7.64, 3.32, 14.239], [5.444, 6.501, 24.492], [0.461, 5.591, 16.277], [4.202, 8.3, 18.746], [7.603, 0.743, 18.687], [-0.169, 7.327, 15.868], [0.024, 1.758, 17.291], [0.191, 9.275, 22.736], [8.948, 3.696, 24.541], [3.694, 9.274, 22.732], [10.454, 8.145, 18.76], [8.89, 2.844, 20.848], [3.699, 6.552, 22.533], [3.942, 3.524, 18.086], [3.897, 5.834, 13.893], [7.189, 9.273, 22.734], [8.939, 10.387, 23.019], [7.193, 6.554, 22.533], [8.94, 1.252, 24.491], [3.823, 5.571, 19.284], [0.129, 6.772, 20.32], [5.442, 10.39, 23.022], [7.199, 4.024, 22.725], [1.944, 3.694, 24.535], [8.96, 9.435, 19.217], [5.409, 2.676, 20.13], [2.159, 4.47, 18.911], [4.471, 7.192, 16.5], [0.195, 6.555, 22.532], [5.447, 5.14, 23.01], [5.444, 1.256, 24.498], [0.192, 7.797, 24.122], [8.908, 7.964, 20.705], [3.693, 7.798, 24.122], [1.802, 5.424, 20.799], [8.939, 8.942, 24.546], [5.444, 7.929, 21.002], [5.534, 4.406, 19.077], [10.321, 5.11, 19.017], [7.068, 6.998, 20.527], [0.193, 2.551, 24.115], [1.943, 6.498, 24.488], [3.697, 4.022, 22.723], [1.943, 1.252, 24.488], [0.191, 1.304, 22.532], [1.445, 3.11, 17.025], [7.117, 1.59, 20.462], [7.19, 7.798, 24.123], [8.802, 5.385, 20.799], [0.25, 1.594, 20.482], [1.943, 10.386, 23.016], [5.484, 6.375, 15.003], [3.714, 7.06, 20.565], [4.741, 0.553, 14.975], [6.23, 6.354, 18.582], [1.955, 10.749, 20.871], [1.941, 7.954, 20.392], [3.701, 1.304, 22.534], [1.943, 8.941, 24.544], [3.704, 1.329, 20.345], [8.98, 10.711, 20.85], [7.19, 1.304, 22.535], [0.195, 4.024, 22.721], [5.44, 8.945, 24.55], [1.947, 5.138, 23.01], [8.943, 6.5, 24.49], [5.446, 3.698, 24.536], [5.745, 5.292, 20.885], [1.812, 5.972, 17.606], [7.438, 10.455, 15.003], [2.372, 4.049, 12.485], [1.406, 0.333, 16.374], [8.761, 9.79, 17.031], [5.7, 7.939, 17.742], [6.175, 4.733, 16.074], [5.388, 8.346, 14.059], [7.608, 3.94, 18.832], [3.56, 1.893, 16.688], [7.368, 6.302, 13.864], [5.852, 9.825, 17.128], [0.154, 9.953, 14.164], [1.995, 9.228, 18.505], [7.271, 0.432, 16.711], [7.615, 3.569, 15.916], [2.615, 9.2, 14.644], [3.38, 0.59, 18.505], [6.362, 2.128, 16.612], [0.178, 10.856, 18.79], [4.274, 9.723, 13.955], [8.591, 8.304, 15.063], [2.151, 1.203, 13.988], [2.894, 2.038, 11.972], [8.764, 1.94, 16.373]]}, "notes_on_the_results": {"known_limit": "Where our DFT code holds a lanthanide's 4f shell in the core, it uses pslibrary's PAW files with an added f projector. That projector was set by agreement with VASP, so a repeat in VASP isn't wholly independent. "}, "run_times": ["melt and quench of 2 cells with the learned potential PET-MAD, 64 runs (170 atoms): 2,180 to 5,684 s each on 4 vCPUs (AMD EPYC, Intel Xeon).", "r²SCAN relaxation in our DFT code, 128 runs (170 atoms): 143 to 1,262 s each on 16 vCPUs (AMD EPYC, Intel Xeon).", "HSE06 single point in our DFT code, 4 runs (170 atoms): 430 to 771 s each on 16 vCPUs (AMD EPYC, Intel Xeon)."]}